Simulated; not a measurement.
{"what": "Modifying a surface, as before an etch: H replaced by F, on Ge(100)-(2×1), with one H on each dimer atom", "coverage": "4 exchanges in the cell, which is 3.1 per nm², or 1/2 for each (1×1) cell of the unreconstructed face", "series": "The coverage changes, through 1, 2, 4, 6 and 8 in the cell.", "method": "Plane-wave PAW DFT in our DFT code, with a smooth cutoff centred on 570 eV, a Γ-centred 3×3 mesh, a dipole correction, and Gaussian smearing of 0.02 eV, extrapolated to zero. Slabs and gases were relaxed in r²SCAN+rVV10. RPBE, rev-vdW-DF2 and HSE06 are single points on the r²SCAN+rVV10 structures and lattice, and of those only rev-vdW-DF2 has dispersion. The cell keeps the untreated lattice, so a modified layer can be strained. Energies have no zero-point, thermal or spin–orbit terms, and none is a barrier. Each slab's energy had a search for lower electronic states, spin-polarised ones included (a lighter one in HSE06). Each gas is the lowest of a few shapes, in each functional's own lowest spin, which needn't be the measured ground state.", "starting_surface": "Ge₅₆H₂₄, over 128.0 Å². The slab was cut from the bulk crystal, with 7 atomic layers and an H-capped back. The lowest 2 layers and their H are held.", "search": "Basin hopping with short anneals, on the learned potentials PET-MAD-XS and PET-MAD-S (1.6), which have no spin, tried 7,891 structures, with the added atoms on the surface, in its bonds and beneath it. The lowest structures on like materials, from other starting surfaces and with other added elements were also tried here, first on a learned potential. The surface's own atoms could move, but none was added or lost beyond the exchange, which fixes only the net composition. A structure didn't count if a molecule had come off (but for a hydride that hydrogen bonds hold), if two like added atoms had bonded, if one lay among the held atoms, or if it stood over 6 Å above the starting top. DFT calculated 16 of them and relaxed 9, with PET-MAD-S choosing the optimiser's steps. The lowest in this cell needn't be the real surface's form, nor one that it can reach.", "known_errors": "This kind's check against measurements passed for structures, and missed for energies and levels. In r²SCAN+rVV10, 25 bond lengths of adatoms on metals, Si and Ge were off by a mean 1.3% (0.03 Å), and the commonest site was right in all 30 layers, though for I on Ni(100) the lowest structure was a rebuilt one, and not the measured overlayer. It overbound H, O, Cl and I on metals by a mean 12% of the bond to the free atom (0.41 eV in 14 cases, against a mark of 8%), and by 28% in the four with a halogen. On those 14, rev-vdW-DF2 erred by 12% and RPBE by 5%. They take the lowest calculated coverage, which can be below the measured one. In r²SCAN+rVV10, eight changes of a work function, ionisation energy or electron affinity were off by a mean 38% (0.51 eV, against a mark of 25%), and 11 of 12 measured signs were right. The largest error was 87% (2.6 eV), for O on diamond, where the search found a rebuilt layer that the real surface needn't have. No binding energy was checked on a semiconductor. Against nine measured enthalpies of reactions among main-group gases, the bare electronic energies were off by a mean 2% (0.16 eV) in r²SCAN+rVV10, 8% in RPBE, 5% in rev-vdW-DF2 and 2% in HSE06. Against four of tungsten's fluorides, which also lack spin–orbit coupling, r²SCAN+rVV10 overbound by a mean 7% (0.9 eV). Removal energies haven't been checked against measurements, and aren't etch rates. They can jump by several eV between coverages, with how well the hole heals. Of about 1,600 whose remaining atoms another calculation also reached, a fifth were over 10% lower with the rest in its lowest known form. RPBE's removal energies can be far below the others'. In one test each on Si, TiN and HfO₂, relaxing the slabs in RPBE at its own volume raised them by 1, 5 and 19% (up to 0.65 eV), which closed under a fifth of that difference. A second search, twice as hard and from another seed, ended over 0.05 eV a cell above or below the first in 3 of 78 plain overlayers, and in 33 of 76 rebuilt layers. Those 33 differed by a median 3% of the mean reaction energy (0.04 eV), and four by over 10%. On the same structures and one k-point, VASP differed from our DFT code by a mean 0.7% in both 173 reaction energies (0.01 eV) and 100 removal energies (0.03 eV).", "lowest_structure_in_r²SCAN+rVV10": "The added atoms lie on the surface, and break none of its back bonds.", "reaction_energies_eV (negative is downhill)": [{"reaction": "H(surface) + HF(g) → F(surface) + H₂(g)", "mean_from_the_starting_surface": {"r²SCAN+rVV10": -0.36, "RPBE": -0.28, "rev-vdW-DF2": -0.37, "HSE06": -0.17}, "methods_on_its_sign": "they agree", "mean_from_2_to_4_in_the_cell": {"r²SCAN+rVV10": -0.34, "RPBE": -0.27, "rev-vdW-DF2": -0.35, "HSE06": -0.15}}, {"reaction": "H(surface) + 1/2 F₂(g) → F(surface) + 1/2 H₂(g)", "mean_from_the_starting_surface": {"r²SCAN+rVV10": -3.18, "RPBE": -2.98, "rev-vdW-DF2": -3.08, "HSE06": -3.08}, "methods_on_its_sign": "they agree"}], "taking_off_an_atom": {"about": "The energy to take one atom of the surface into the gas, alone or with ligands from within 5 Å. PET-MAD-S ranked up to 12 unlike atoms that have enough within that reach, mostly with only their own and the nearest others, and DFT relaxed what the easiest of those left behind. That had no further search, so each value is an upper bound on its reaction's energy in this cell. A lone atom was taken from a modified site. Bonds and moves are net changes, since a like atom can drop into the hole. Only these products were tried.", "from_this_surface": [{"leaves_as": "GeF(g)", "its_unpaired_electrons_in_r²SCAN+rVV10": 1, "energy_eV": {"r²SCAN+rVV10": 4.97, "RPBE": 3.63, "rev-vdW-DF2": 4.19, "HSE06": 4.78}, "methods_on_the_sign": "they agree", "bonds_cut": {"Ge–Ge": 3}, "its_ligands": "It had 1 of its 1 ligand already.", "atoms_tried": 3, "largest_move_of_the_rest_Å": 1.5}, {"leaves_as": "GeF₂(g)", "its_unpaired_electrons_in_r²SCAN+rVV10": 0, "energy_eV": {"r²SCAN+rVV10": 3.85, "RPBE": 2.58, "rev-vdW-DF2": 3.02, "HSE06": 3.61}, "methods_on_the_sign": "they agree", "bonds_cut": {"Ge–Ge": 3, "Ge–H": 1, "Ge–F": 2}, "net_bonds_gained_by_the_rest": {"Ge–H": 1}, "its_ligands": "It had none of its 2 ligands, and took 2 from other atoms.", "atoms_tried": 1, "largest_move_of_the_rest_Å": 2.03, "doubts": ["Some of these results are doubtful; see the notes after them."], "with_the_rest_in_its_lowest_known_form": {"about": "Another calculation reached a lower structure of the remaining atoms, from another starting surface on the same held atoms. Getting there from this one may take several hops, which weren't calculated.", "energy_eV": {"r²SCAN+rVV10": 3.48, "RPBE": 2.05, "rev-vdW-DF2": 2.51, "HSE06": 3.15}}, "notes_on_the_results": {"doubts": ["In rev-vdW-DF2 the program warned of: uncompensated moments."]}}], "from_the_starting_surface": [{"leaves_as": "GeH(g)", "its_unpaired_electrons_in_r²SCAN+rVV10": 1, "energy_eV": {"r²SCAN+rVV10": 5.78, "RPBE": 4.53, "rev-vdW-DF2": 5.07, "HSE06": 5.62}, "methods_on_the_sign": "they agree", "bonds_cut": {"Ge–Ge": 3}, "its_ligands": "It had 1 of its 1 ligand already.", "atoms_tried": 3, "largest_move_of_the_rest_Å": 1.47, "with_the_rest_in_its_lowest_known_form": {"about": "Another calculation reached a lower structure of the remaining atoms, by taking GeI off the surface with H replaced by I (1 in the cell). Getting there from this one may take several hops, which weren't calculated.", "energy_eV": {"r²SCAN+rVV10": 5.58, "RPBE": 4.3, "rev-vdW-DF2": 4.84, "HSE06": 5.41}}}]}, "the_modified_layer": {"about": "All in r²SCAN+rVV10, as means over each group. For the surface's own atoms, two numbers are the values before and after the modification. Bonds are judged by distance. A back bond joins two of the starting surface's atoms, other than H and terminal groups, and counts as broken once it's 25% longer or another atom has gone into it. ICOHP (more negative for a stronger covalent bond, and not a bond energy) and the bond order ICOBI come from our DFT code's own, still provisional projection, and compare only between bonds of the same elements. Bader's charges are left out where their basins are in doubt. Löwdin's depend on the projection, and show only trends.", "added_atoms": [{"atoms": "4 F, bonded to 1 Ge", "height_over_those_Å": 1.64, "Bader_charge_e": -0.71, "Löwdin_charge_e": -0.47, "F–Ge": {"length_Å": 1.752, "ICOHP_eV": -6.8, "ICOBI": 0.67}}], "lowest_and_highest_added_atom_over_the_starting_top_Å": [0.12, 0.12], "mean_distance_to_the_nearest_like_added_atom_Å": {"F": 5.44}, "the_surface's_atoms": [{"atoms": "4 Ge, bonded to 1 F of the added atoms", "rise_Å": -0.07, "Bader_charge_e": [0.31, 0.68], "change_of_Löwdin_charge_e": 0.5, "back_bonds_an_atom": {"before": 3.0, "kept": 3.0}, "kept_back_bonds": {"to": "Ge", "length_Å": [2.463, 2.467], "ICOHP_eV": [-5.08, -5.14], "ICOBI": [0.9, 0.856]}}], "broken_back_bonds_in_the_cell": 0}, "levels_eV": {"about": "The edges are the highest filled and lowest empty levels on the mesh, from the vacuum over the top face. The whole slab's are often states of its untreated back, so the upper half's take only levels with a third or more of their weight above about the starting slab's middle, and can jump by 1 eV or more as a level crosses that share. They are a thin slab's, which may be surface states, and aren't the bulk's ionisation energy or electron affinity.", "edges": {"r²SCAN+rVV10": {"before": {"whole_slab": [-4.92, -3.54], "upper_half": [-4.92, -3.54]}, "after": {"whole_slab": [-6.07, -4.67], "upper_half": [-6.07, -4.67]}}, "HSE06": {"before": {"whole_slab": [-5.09, -3.35], "upper_half": [-5.09, -3.35]}, "after": {"whole_slab": [-6.3, -4.53], "upper_half": [-6.3, -4.53]}}}, "rise_of_the_vacuum_level_over_the_held_atoms'_potential": {"r²SCAN+rVV10": 1.19, "RPBE": 1.11, "rev-vdW-DF2": 1.13, "HSE06": 1.25}}, "other_structures": {"others_that_r²SCAN+rVV10_relaxed_to_within_0.01_to_0.2_eV_a_cell": 2}, "structure": {"about": "Relaxed in r²SCAN+rVV10, in Cartesian Å, and without its 56 deepest atoms.", "cell": [[11.313, 0.0, 0.0], [0.0, 11.313, 0.0], [0.0, 0.0, 30.0]], "added": ["F 2.94 2.72 12.83", "F 8.59 8.38 12.83", "F 2.72 8.60 12.83", "F 8.38 2.94 12.83"], "others": ["H 0.15 11.17 12.73", "H 5.80 5.51 12.73", "H 11.17 5.81 12.73", "H 5.51 0.15 12.73", "Ge 6.16 5.15 11.29", "Ge 0.51 10.81 11.29", "Ge 10.81 6.17 11.29", "Ge 5.15 0.51 11.29", "Ge 3.38 2.28 11.19", "Ge 9.04 7.94 11.19", "Ge 2.28 9.04 11.19", "Ge 7.93 3.38 11.19", "Ge 1.47 1.33 10.00", "Ge 7.12 6.98 10.00", "Ge 1.33 7.12 10.00", "Ge 4.33 4.19 10.00", "Ge 6.98 1.47 10.00", "Ge 9.99 9.85 10.00", "Ge 4.19 9.99 10.00", "Ge 9.85 4.33 10.00"]}, "beyond_DFT": {"method": "The RPA is exact exchange and the random-phase approximation's correlation on PBEsol's orbitals, in our DFT code, as single points without spin on the r²SCAN+rVV10 structures, and rSE adds renormalised single excitations. The slabs have one shifted k-point, or 2×2 where that needed a large correction, and 10 Å or more of vacuum, and the response a cutoff of 200 eV, with our DFT code's own corrections for the mesh and that cutoff. A 2×2 mesh moved three such energies by at most 2%, and six with large corrections by 1 to 22% (about 0.02 eV at most). 400 eV moved three on Si(100) by about 1%. These values haven't been checked against measurements.", "k_mesh": "1×1", "reaction": "H(surface) + HF(g) → F(surface) + H₂(g)", "mean_from_the_starting_surface_eV": {"RPA": -0.31, "RPA+rSE": -0.56}}, "run_times": ["r²SCAN+rVV10 relaxation of the starting surface in our DFT code, with other functionals' single points (80 atoms): 1,788 s on 16 vCPUs (Intel Xeon).", "r²SCAN+rVV10 relaxations of a gas in our DFT code, with other functionals' single points, 6 runs (2 to 3 atoms): 29 to 1,851 s each on 8 vCPUs (AMD EPYC).", "relaxations with the treatment undone, on the learned potential PET-MAD-S (1.6): 65 s on 16 vCPUs (Intel Xeon).", "r²SCAN+rVV10 relaxations of the surfaces that products leave behind, in our DFT code, with other functionals' single points, 2 runs (77 to 78 atoms): 7,778 to 8,204 s each on 16 vCPUs (AMD EPYC, Intel Xeon).", "HSE06 single points in our DFT code, from r²SCAN+rVV10's states, 2 runs (80 atoms): 100 to 145 s each on one H100.", "a look for atoms to remove, on the learned potential PET-MAD-S (1.6), 2 runs: 33 to 40 s each on 16 vCPUs (Intel Xeon).", "basin hopping on the learned potentials PET-MAD-XS and PET-MAD-S (1.6), 2 runs (80 atoms): 637 to 946 s each on 16 vCPUs (AMD EPYC, Intel Xeon).", "r²SCAN+rVV10 relaxations of a coverage's candidates in our DFT code, with other functionals' single points (80 atoms): 4,134 s on 16 vCPUs (Intel Xeon).", "relaxations with a learned potential, and not DFT, 3 runs (80 atoms): 1 s each on one shared H100.", "the RPA on PBEsol's orbitals, in our DFT code, 3 runs (2 to 80 atoms): 11 to 59 s each on one H100.", "the RPA on PBEsol's orbitals, in our DFT code (2 atoms): 10 s on one H200."]}